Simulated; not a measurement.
{"formula": "La2Ti3O9", "space_group": "C2/m", "property": "surface energy and band edges", "of": {"face": "(1 1 -1)", "terminations": ["half a plane of O, with LaTi2O2 at 0.81 Å, 4 O at 1.59 Å and La2Ti2O2 at 2.37 Å beneath it as cut", "half a plane of O, with LaTi2O2 at 0.81 Å, 4 O at 1.59 Å and La2Ti2O2 at 2.37 Å beneath it as cut"]}, "method": {"name": "r²SCAN on a slab, with HSE06 for the band edges that are marked so", "program": "dft", "known_error": "In our tests on ten faces, ionisation energies were on average 0.4 eV off in HSE06 and 0.8 in r²SCAN, and up to 1.1 and 1.7 too low (MgO), and seven faces' affinities 0.3 and 0.4 eV off on average, and up to 0.9 and 1.2; the surface energy is untested."}, "notes": ["The cut leaves half of one plane on each side, and a face that ends in a whole plane can have very different values.", "The cut breaks 16.3 La–O (2.62 to 2.80 Å) and 10.8 Ti–O (1.91 to 2.03 Å) bonds per nm², for the two new faces together.", "The slab's two sides end in the same planes, but their atoms may lie differently, so its energy and stress are their means, and any pair of numbers has one for each.", "The slab is bare and stoichiometric. A learned potential (PET-OMat) chose its cut and starting positions, from which r²SCAN relaxed it, with its middle held. A reconstruction may have been missed.", "The remaining notes are on the crystal's structure and ground state.", "The gap in r²SCAN is typically 20 to 30% too narrow, by our tests."], "caution": "Some of these results are doubtful; see the notes after them.", "values": {"mean_surface_energy_J_per_m2": 1.22, "ionisation_energy_eV": [6.88, 6.91], "electron_affinity_eV": [4.4, 4.43], "ionisation_energy_hse06_eV": [7.59, 7.62], "electron_affinity_hse06_eV": [4.03, 4.06], "mean_tensile_surface_stress_averaged_over_directions_N_per_m": 0.2, "outer_atoms_move_out_from_slab_middle_A": [{"O": {"least": -0.07, "greatest": 0.28}}, {"O": {"least": -0.12, "greatest": 0.27}}]}, "structure": {"cell": {"a": 16.408, "b": 5.463, "c": 9.528, "beta": 125}, "sites": [["La", "2a", 0, 0, 0], ["La", "2d", 0, 0.5, 0.5], ["La", "4i", 0.1683, 0, 0.5017], ["Ti", "4i", 0.0907, 0, 0.76], ["Ti", "4i", 0.2477, 0, 0.2323], ["Ti", "4i", 0.4182, 0, 0.7553], ["O", "2b", 0, 0.5, 0], ["O", "2c", 0, 0, 0.5], ["O", "4i", 0.1543, 0, 0.9972], ["O", "4i", 0.3293, 0, 0.5001], ["O", "8j", 0.0083, 0.242, 0.2669], ["O", "8j", 0.1591, 0.2511, 0.7263], ["O", "8j", 0.1665, 0.2397, 0.2588]], "relaxed_in": "r²SCAN", "starting_structure": "a calculated one from the Materials Project", "slab": {"atoms": 140, "thickness_A": 23.7, "surface_cell": {"a": 8.65, "b": 8.71, "gamma": 101.5}}}, "ground_state": {"method": "r²SCAN", "program": "dft", "energy_above_hull_meV_per_atom": 31, "magnetic_order": "none"}, "notes_on_the_results": {"notes": ["Relaxing moves O atoms by up to 1.4 Å, so the values are of a face that has rearranged, and may no longer end as it was cut.", "The surface stress isn't converged with thickness: a thinner slab gives -0.1 N/m.", "Another cut of this face, which the learned potential puts about as low or lower, wasn't calculated to the end or failed a check."]}, "run_times": {"this_property": ["The learned potential PET-OMat, first guess at the structure, which DFT may not use (28 atoms): 9 s on 4 vCPUs (AMD EPYC).", "The learned potential PET-OMat, screening and relaxations of candidate slabs, 6 runs (at most 128 atoms): from 2.0 min (1 face) to 15 min (16 faces) on 16 vCPUs, summing to 31 min.", "r²SCAN single point, 28 runs: from 28 s (84 atoms, 4 k-points, cell with vacuum) to 13 min (140 atoms, 49 k-points, cell with vacuum) on 16 vCPUs (AMD EPYC), summing to 89 min.", "r²SCAN single point, 3 runs (28 atoms): from 30 s (48 k-points) to 40 s (54 k-points) on 4 vCPUs (AMD EPYC), summing to 1.7 min.", "r²SCAN single point, 3 runs (28 atoms): from 28 s to 40 s (both of those: 42 k-points) on 4 vCPUs, summing to 1.7 min.", "r²SCAN relaxation in a fixed cell, 6 runs (4 k-points, cell with vacuum): from 34 s (84 atoms, 9 steps) to 5.5 min (168 atoms, 12 steps) on 16 vCPUs (AMD EPYC), summing to 13 min.", "r²SCAN single point with band energies, 3 runs (cell with vacuum): from 4.1 min (168 atoms, 4 k-points, bands at 14 k-points) to 5.6 min (140 atoms, 9 k-points, bands at 20 k-points) on 16 vCPUs (AMD EPYC), summing to 14 min.", "r²SCAN single point with band energies, 2 runs (28 atoms, bands at 1 k-point): 11 s (36 k-points) and 11 s (30 k-points) on 4 vCPUs (AMD EPYC).", "HSE06 single point with band energies (28 atoms, 36 k-points, bands at 3 k-points): 46 s on 16 vCPUs (AMD EPYC).", "HSE06 single point, 3 runs (4 k-points, cell with vacuum): from 2.6 min (84 atoms) to 5.3 min (112 atoms) on 16 vCPUs (AMD EPYC), summing to 11 min.", "Together these used 42 vCPU-hours.", "These runs were for 8 cuts of its faces together."]}}